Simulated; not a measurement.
{"formula": "Sb2Te3", "space_group": "C2/m", "property": "self-trapping of a carrier as a small polaron", "of": {"carrier": "electron"}, "method": {"name": "r²SCAN+rVV10 supercell at one k-point, searched from several distortions in PBEsol, with the carrier's self-interaction avoided by taking its energy from an orbital of the distorted, neutral cell and its forces from a run with a twentieth of it", "program": "VASP 6.6.1, with our DFT code for the permittivities", "known_error": "In 34 cases in oxides and halides, of which only three were free holes, it agreed with measurement on whether a carrier traps itself."}, "notes": ["A starting distortion around a single atom was calculated for Sb, and for no other element.", "Only a few of the crystal's bonds and sites were distorted, so a trap elsewhere isn't ruled out.", "The values leave out spin–orbit coupling.", "The remaining notes are on the crystal's structure and ground state.", "Without spin–orbit coupling, a narrow gap in r²SCAN+rVV10 of a compound of Sb, Te, Hg or Tl can be too wide as well as too narrow.", "With spin–orbit coupling a gap in r²SCAN+rVV10 is usually too narrow, so it needn't be nearer the real one than the gap without."], "values": {"trapping_energy_eV": 0.0}, "structure": {"cell": {"a": 15.457, "b": 4.247, "c": 10.175, "beta": 95.4}, "sites": [["Sb", "4i", 0.0185, 0, 0.2855], ["Sb", "4i", 0.2352, 0, 0.6837], ["Te", "4i", 0.1698, 0, 0.1454], ["Te", "4i", 0.3638, 0, 0.5035], ["Te", "4i", 0.427, 0, 0.1381]], "relaxed_in": "r²SCAN+rVV10", "starting_structure": "a calculated one from the Materials Project"}, "ground_state": {"method": "r²SCAN+rVV10", "program": "our DFT code", "energy_above_hull_meV_per_atom": 41, "magnetic_order": "none"}, "notes_on_the_results": {"notes": ["The supercell has 50 atoms, and its images lie 10.2 Å apart. In that cell, at one mean-value k-point, away from Γ, VASP relaxed four starting distortions with PBEsol, in which none bound the electron, and then the likeliest of them with r²SCAN+rVV10. In r²SCAN+rVV10, at that k-point, the undistorted cell's lowest empty orbital is 54% on Te and 46% on Sb, counting only what lies within spheres about the atoms, which would miss much of it if it is s-like.", "No self-trapped electron was found. From the likeliest starting structure it spread too far to count as localised in both functionals, even when the forces that it exerts on the atoms were artificially increased. So the trapping energy is given as 0. A large polaron, wider than the cell, isn't ruled out.", "The remaining notes are on the crystal's structure and ground state.", "The crystal lies 41 meV per atom above another structure of this formula, a measured one (COD 9007590) in space group R-3m, whose strongest bonds, judged by their lengths, form layers."]}, "run_times": {"this_property": ["Our DFT code, r²SCAN single point, 2 runs (10 atoms): 9 s (36 k-points) and 16 s (120 k-points) on 4 vCPUs (AMD EPYC).", "Our DFT code, r²SCAN single point with band energies, 4 runs (10 atoms, 81 k-points): from 7 s (bands at 68 k-points) to 13 s (bands at 132 k-points) on 16 vCPUs (AMD EPYC), summing to 39 s.", "Our DFT code, r²SCAN single point with band energies, 2 runs (10 atoms, 81 k-points): 13 s (bands at 10 k-points) and 18 s (bands at 30 k-points) on 4 vCPUs (AMD EPYC).", "Our DFT code, r²SCAN DFPT permittivity and Born charges with their ground state (10 atoms, 30 k-points): 2.9 min on 16 vCPUs (AMD EPYC).", "Our DFT code, r²SCAN DFPT Γ-point phonons with their ground state (10 atoms, 30 k-points): 6.9 min on 16 vCPUs (AMD EPYC)."]}}